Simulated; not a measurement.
{"material": "amorphous Ta₂O₅", "defect": "Zr in place of Ta", "method": "These results are calculated by density functional theory, in the hybrid HSE06 unless a key names another functional. The film is modelled by 6 periodic cells, with no surface, which were chosen from 8 for a low energy and a wide gap. First the learned potential PET-MAD-S 1.6 quenched them from the melt at about 70 K/ps, with springs to keep hot anions from pairing. r²SCAN then aged each by keeping whichever of over 100 local disturbances lowered it, and r²SCAN+rVV10 relaxed it to zero stress. Plain r²SCAN then relaxed its atoms once more. Each site is a random Ta atom of a cell. The film only relaxes about the defect, and isn't melted or annealed with it, so an impurity that was there during growth may be bonded otherwise. Our plane-wave PAW DFT code relaxed each charge at fixed volume and spin, first in r²SCAN (500 eV) from distorted starts and from the neighbouring charges' structures, and then in HSE06 (450 eV) from the best of those, at Γ. Spin–orbit coupling and zero-point motion are left out. Charged cells have Kumagai and Oba's correction, and vertical levels that of Gake et al., both in our own code, with the film's dielectric constants from perturbation theory in r²SCAN, at Γ in one to three of its cells.", "known_error": "In our tests, mostly on vacancies, H and main-group guests in oxides and nitrides, a site's thermodynamic level in HSE06 moved by 0.05 eV in VASP at the same structures (root mean square), by 0.2 in a cell four times as large, and by 0.2 with 60% more starts, which moved a mean of six sites by 0.1. Most hardly moved, and a few by 1 eV or more. Those starts moved HSE06's vertical levels by 0.4 eV, and formation energies in both HSE06 and r²SCAN by 0.2, apart from two sites in Si₃N₄. Where we compared them, HSE06's gaps of such cells lay from about 1.5 eV under measured ones (SiO₂ and AlN) to about 1 over (Nb₂O₅), so whether a level near an edge is in a real film's gap isn't settled.", "check_against_measurements": "In HSE06, eleven vertical levels in amorphous oxides were 0.9 eV from measured absorption, photoemission and detrapping energies (root mean square), which misses our bar of 0.6, though an absorption also has the attraction that these leave out. The error in a change was 1.2 eV, against 2.1 for predicting none. HSE06's thermodynamic levels in two silicate glasses failed against redox potentials in melts: under 80% of pairs were in order, and changes were worse than predicting none. A melt compensates each charge and these cells don't, and the errors follow the defect's charge, by about 1 eV for each unit.", "definitions": "A level is the Fermi level at which two relaxed charges are equal in energy, whatever barrier lies between them. A vertical level keeps the atoms of its first charge, and has no attraction between electron and hole. Each method's edges are its own highest filled and lowest empty levels of the same cell with nothing added. They can be tail states, and they and the film's own traps can lie on the miscoordinated atoms that a fast quench leaves. U is the level at which a charge gains an electron less that at which it loses one. It is given only at sites where every carrier is on or beside the defect, and the spin on the Zr changes in both steps with no bond between anions made or broken, so its mean needn't be the difference of the mean levels. A carrier counts as spread if under about half of it lies in a sphere of 15 atoms' volume. So small a cell can't hold a shallow, hydrogen-like state. A state with no unpaired electron is spin-restricted. Each method has its own state of each charge, which is the lowest that it found, except that one with a spread carrier has to be 0.7 eV lower to count, and one with a carrier trapped elsewhere 0.5 eV. Charges that weren't tried can be lower, as the film itself can trap further carriers. A bond is any contact within 0.45 Å of the covalent radii's sum that no third atom bridges at over 80°. Formation energies have the Fermi level at the method's own valence edge, and exchange atoms with ω-Zr and bcc Ta. They leave out what the glass itself gained, where undoing the defect shows a gain. If the Zr held all the change, its formal valence would be the charge plus 5. An atom's spin or share is that in its Voronoi cell.", "charges_tried": ["0", "−1", "−2"], "site": "5 of 6", "place_angstrom": [10.47, 4.8, 6.7], "bonds_of_the_Ta_that_was_there_in_r2scan": "O at 1.88, O at 1.94, O at 1.95, O at 2.00, O at 2.00, O at 2.11 Å", "the_host_cells_atoms_by_number_of_bonds_in_r2scan": {"O": {"2": 46, "3": 28, "4": 1}, "Ta": {"5": 4, "6": 22, "7": 4}}, "structure_before_relaxing_made_from_the_r2scan_host": {"lattice_angstrom": [[11.188, -0.169, 0.145], [-0.169, 11.082, -0.002], [0.145, -0.003, 11.201]], "positions_angstrom": {"O1": [6.1, 0.51, 3.44], "O2": [3.11, 2.19, 7.35], "O3": [4.38, 4.87, 0.02], "O4": [6.13, 5.09, 5.58], "O5": [0.82, 10.47, 2.0], "O6": [4.6, 9.61, 4.82], "O7": [9.09, 10.78, 1.97], "O8": [0.57, 0.98, 8.39], "O9": [0.73, 4.13, 7.54], "O10": [9.71, 7.68, 3.4], "O11": [3.5, 2.63, 1.59], "O12": [9.59, 8.35, 9.29], "O13": [4.01, 9.97, 1.25], "O14": [8.76, 10.92, 9.41], "O15": [4.6, 9.09, 10.07], "O16": [3.33, 5.51, 2.93], "O17": [3.1, 0.1, 9.02], "O18": [5.71, 1.5, 1.23], "O19": [4.59, 2.23, 10.13], "O20": [6.05, 4.83, 8.09], "O21": [6.39, 0.8, 9.21], "O22": [9.71, 0.14, 6.88], "O23": [9.81, 6.3, 5.38], "O24": [10.11, 3.0, 6.06], "O25": [3.86, 6.84, 5.2], "O26": [0.37, 4.98, 4.87], "O27": [10.15, 3.55, 3.37], "O28": [6.95, 10.17, 12.5], "O29": [2.79, 3.98, 9.33], "O30": [-0.03, 6.55, 7.56], "O31": [8.14, 2.35, 8.05], "O32": [9.14, 8.61, 0.85], "O33": [0.93, 9.66, 8.52], "O34": [7.57, 3.11, 5.21], "O35": [7.09, 9.66, 7.77], "O36": [0.01, 6.6, 10.35], "O37": [0.49, 1.55, 3.14], "O38": [0.89, 6.17, 2.88], "O39": [8.79, 1.08, 3.94], "O40": [1.52, 7.44, 5.15], "O41": [5.89, 5.18, 2.36], "O42": [2.36, 9.25, 3.44], "O43": [8.45, 7.59, 7.0], "O44": [1.82, 1.86, 10.88], "O45": [2.09, 7.64, 9.39], "O46": [1.74, 10.23, 5.74], "O47": [2.69, 7.3, 1.06], "O48": [7.92, 6.28, 9.79], "O49": [4.79, 10.83, 7.16], "O50": [7.19, 0.45, 6.14], "O51": [6.9, 3.79, 10.48], "O52": [0.43, 8.21, 1.3], "O53": [1.65, 4.66, 0.56], "O54": [2.71, 4.32, 5.5], "O55": [5.72, 6.98, 11.16], "O56": [10.16, 5.57, 1.59], "O57": [7.99, 1.14, 0.3], "O58": [3.09, 0.8, 3.71], "O59": [7.5, 2.82, 2.52], "O60": [0.53, 1.07, 5.44], "O61": [8.24, 5.35, 3.58], "O62": [7.25, 9.03, 10.39], "O63": [5.06, 3.07, 3.88], "O64": [3.33, 8.65, 7.23], "O65": [7.87, 9.23, 5.02], "O66": [10.68, -0.37, -0.19], "O67": [5.18, 7.85, 2.11], "O68": [5.91, 7.12, 8.54], "O69": [3.61, 5.64, 7.52], "O70": [5.64, 2.48, 7.24], "O71": [10.62, 9.77, 4.23], "O72": [2.04, 9.85, 10.88], "O73": [10.64, 8.9, 6.71], "O74": [8.71, 4.79, 7.34], "O75": [5.92, 7.94, 6.22], "Ta76": [8.67, 10.23, 11.2], "Ta77": [4.54, 1.67, 2.87], "Ta78": [6.48, 2.0, 10.72], "Ta79": [6.83, 4.14, 3.71], "Ta80": [2.9, 3.38, -0.1], "Ta81": [3.0, 8.69, 5.35], "Ta82": [2.57, 3.99, 7.44], "Ta83": [1.21, 0.3, 10.06], "Ta84": [7.77, 7.99, 8.67], "Ta85": [10.18, 5.46, 3.55], "Ta86": [0.65, 6.26, 0.85], "Ta87": [8.11, 0.46, 7.83], "Ta88": [3.06, 9.19, 9.05], "Ta89": [5.53, 8.94, 0.55], "Ta90": [11.35, 10.69, 7.07], "Ta91": [5.21, 6.3, 6.72], "Ta92": [6.24, 5.57, 9.9], "Ta93": [4.51, 6.12, 1.58], "Ta94": [7.18, 3.6, 6.96], "Ta95": [10.26, 9.18, 2.29], "Ta96": [4.57, 1.22, 8.19], "Ta97": [10.3, 2.02, 4.45], "Ta98": [7.61, 0.88, 2.38], "Ta99": [0.14, 7.77, 8.89], "Ta100": [9.44, 8.26, 5.37], "Ta101": [1.36, 0.01, 3.9], "Ta102": [2.2, 5.79, 4.43], "Ta103": [6.16, 9.85, 5.91], "Ta104": [2.3, 9.15, 1.49], "Zr105": [10.47, 4.8, 6.7]}}, "gap_in_hse06_ev": 4.89, "gap_in_r2scan_ev": 3.77, "levels": [{"charges": "0/−1", "above_valence_edge_in_hse06_ev": 1.01, "below_conduction_edge_in_hse06_ev": 3.88, "above_valence_edge_in_r2scan_ev": 0.32, "notes_on_hse06": ["Here the spin changes on the atoms beside the Zr, and hardly on the Zr itself."]}, {"charges": "−1/−2", "above_valence_edge_in_hse06_ev": 4.74, "below_conduction_edge_in_hse06_ev": 0.15, "above_valence_edge_in_r2scan_ev": 3.81, "notes_on_hse06": ["Here a carrier lies mainly on the film's atoms beyond the defect's first neighbours at charge −2, in a trap that the film has anyway or that the defect made."]}], "vertical_levels": [{"from_charge": "0", "to_charge": "−1", "above_valence_edge_in_hse06_ev": 2.48, "below_conduction_edge_in_hse06_ev": 2.41}], "states_in_hse06": [{"charge": "0", "unpaired_electrons": 1, "carriers": "on or beside the defect", "lowest_of_the_charges_tried_at_fermi_levels": "below 1.01 eV", "formation_energy_in_r2scan_ev": 1.02, "bonds_of_the_added_Zr": "O at 1.96, O at 2.01, O at 2.02, O at 2.10, O at 2.15, O at 2.22 Å", "atoms_with_most_spin": [{"atom": "O24", "spin": 0.84, "from_the_added_atom_angstrom": 2.2, "bonds": "Ta at 2.00, Zr at 2.22 Å"}], "other_minima": [{"uncorrected_energy_over_this_in_hse06_ev": 0.21, "unpaired_electrons": 1}], "unpaired_electrons_tried_in_either_method": [1], "starts": {"HSE06": 3, "r²SCAN": 9}, "largest_force_ev_per_angstrom": 0.012, "relaxed_positions_of_atoms_that_moved_over_0.15_angstrom": {"O24": [10.07, 2.87, 6.16], "O30": [0.13, 6.67, 7.61], "O34": [7.76, 3.15, 5.22], "Zr105": [10.47, 4.95, 6.79]}}, {"charge": "−1", "unpaired_electrons": 0, "lowest_of_the_charges_tried_at_fermi_levels": "above 1.01 eV and below 4.74 eV", "formation_energy_in_r2scan_ev": 1.34, "correction_included_in_hse06_ev": 0.07, "bonds_of_the_added_Zr": "O at 1.98, O at 2.03, O at 2.04, O at 2.08, O at 2.10, O at 2.20 Å", "unpaired_electrons_tried_in_either_method": [0], "starts": {"HSE06": 1, "r²SCAN": 7}, "largest_force_ev_per_angstrom": 0.03}, {"charge": "−2", "unpaired_electrons": 1, "carriers": "some trapped elsewhere in the film", "lowest_of_the_charges_tried_at_fermi_levels": "above 4.74 eV", "formation_energy_in_r2scan_ev": 5.15, "correction_included_in_hse06_ev": 0.2, "bonds_of_the_added_Zr": "O at 1.98, O at 2.03, O at 2.04, O at 2.08, O at 2.10, O at 2.20 Å", "atoms_with_most_spin": [{"atom": "Ta89", "spin": 0.33, "from_the_added_atom_angstrom": 8.0, "bonds": "O at 1.96, O at 1.96, O at 1.96, O at 2.00, O at 2.05, O at 2.08 Å"}, {"atom": "Ta88", "spin": 0.15, "from_the_added_atom_angstrom": 6.2, "bonds": "O at 1.85, O at 1.86, O at 1.93, O at 1.99, O at 2.19, O at 2.26 Å"}, {"atom": "Ta104", "spin": 0.11, "from_the_added_atom_angstrom": 7.3, "bonds": "O at 1.87, O at 1.95, O at 1.97, O at 2.00, O at 2.07, O at 2.11 Å"}], "other_minima": [{"uncorrected_energy_over_this_in_hse06_ev": 0.13, "unpaired_electrons": 1}], "unpaired_electrons_tried_in_either_method": [1], "starts": {"HSE06": 2, "r²SCAN": 8}, "largest_force_ev_per_angstrom": 0.045}]}